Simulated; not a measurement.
{"formula": "Ba3Se2S", "space_group": "P-3m1", "property": "Seebeck coefficient against doping and temperature", "of": {"carriers": "holes"}, "method": {"name": "Boltzmann equation at a constant relaxation time, on r²SCAN's bands with spin–orbit coupling and without rVV10", "program": "The DFT code and BoltzTraP2 26.3.1", "known_error": "In our only tests with gaps over 1 eV in r²SCAN, on three oxides and TiCoSb, whose gaps reach 2.2 eV, it fell short of all 14 measured coefficients, typically by a third. Our checks add no k-points between the lines that a note describes, so a value can occasionally be off by several times what they show, above all where many bands cross near an edge, as in a supercell."}, "notes": ["Each mass is that of one parabolic band with as many holes and the same conductivity or Seebeck coefficient.", "The values without an axis are for grains of all orientations side by side.", "While one sign of carrier conducts, the coefficient depends on how the relaxation time changes with energy, and not on its length. The second set of values has scattering in proportion to the density of states, which in doped crystals missed measurements by more, nearly always falling short, and sometimes had the wrong sign.", "Doping only moves the Fermi level in the static crystal's bands, which is crude at 10²¹ per cm³. Phonon drag and polarons are left out, and whether the crystal can be so doped or so heated isn't calculated.", "The remaining notes are on the crystal's structure and ground state.", "The gap in r²SCAN+rVV10 is typically 20 to 30% too narrow, by our tests."], "caution": "Some of these results are doubtful; see the notes after them.", "structure": {"cell": {"a": 4.621, "c": 11.323}, "sites": [["Ba", "1a", 0, 0, 0], ["Ba", "2d", "1/3", "2/3", 0.3405], ["Se", "2d", "1/3", "2/3", 0.8298], ["S", "1b", 0, 0, 0.5]], "relaxed_in": "r²SCAN+rVV10", "starting_structure": "a calculated one from the Open Quantum Materials Database"}, "values": {"net_doping_per_cm3": [1e+18, 1e+19, 1e+20, 1e+21], "seebeck_coefficient_microvolt_per_K": {"300 K": [544, 350, 179, 86], "600 K": [681, 484, 294, 136], "900 K": [749, 551, 355, 174]}, "seebeck_coefficient_with_scattering_by_density_of_states_microvolt_per_K": {"300 K": [442, 252, 99, 10], "600 K": [569, 372, 186, 48], "900 K": [645, 447, 253, 88]}, "seebeck_coefficient_by_axis_microvolt_per_K": {"a": {"300 K": [543, 349, 180, 90], "600 K": [686, 488, 298, 142], "900 K": [754, 556, 361, 179]}, "c": {"300 K": [548, 353, 176, 76], "600 K": [670, 473, 282, 123], "900 K": [734, 536, 341, 160]}}, "conductivity_over_relaxation_time_1e18_per_ohm_m_s": {"300 K": [0.031, 0.3, 2.9, 23], "600 K": [0.025, 0.25, 2.4, 20], "900 K": [0.02, 0.2, 1.9, 17]}, "conductivity_over_relaxation_time_by_axis_1e18_per_ohm_m_s": {"a": {"300 K": [0.032, 0.32, 3.0, 25], "600 K": [0.026, 0.26, 2.6, 22], "900 K": [0.021, 0.21, 2.1, 19]}, "c": {"300 K": [0.028, 0.28, 2.7, 20], "600 K": [0.022, 0.22, 2.1, 17], "900 K": [0.016, 0.16, 1.6, 13]}}, "fermi_level_below_the_valence_band_top_eV": {"300 K": [-0.09, -0.02, 0.05, 0.18], "600 K": [-0.25, -0.14, -0.01, 0.15], "900 K": [-0.46, -0.28, -0.1, 0.11]}, "conductivity_mass_in_electron_masses": {"300 K": [0.92, 0.93, 0.97, 1.2], "600 K": [1.1, 1.1, 1.2, 1.4], "900 K": [1.4, 1.4, 1.5, 1.7]}, "seebeck_mass_in_electron_masses": {"300 K": [1.5, 1.5, 1.7, 3.0], "600 K": [2.1, 2.1, 2.2, 2.7], "900 K": [2.4, 2.4, 2.4, 2.5]}, "highest_power_factor_over_relaxation_time_1e10_W_per_m_K2_s": {"300 K": 17, "600 K": 38, "900 K": 51}, "doping_at_that_power_factor_per_cm3": {"300 K": 1e+21, "600 K": 9e+20, "900 K": 1e+21}, "seebeck_coefficient_at_that_power_factor_microvolt_per_K": {"300 K": 86, "600 K": 144, "900 K": 174}, "with_a_coefficient_of_at_least_100_microvolt_per_K": {"highest_power_factor_over_relaxation_time_1e10_W_per_m_K2_s": {"300 K": 15}, "doping_at_that_power_factor_per_cm3": {"300 K": 6e+20}, "seebeck_coefficient_at_that_power_factor_microvolt_per_K": {"300 K": 101}}, "gap_of_these_bands_eV": 2.27}, "ground_state": {"method": "r²SCAN+rVV10", "program": "dft", "energy_above_hull_meV_per_atom": 4, "magnetic_order": "none"}, "notes_on_the_results": {"notes": ["The bands have a gap of 2.27 eV, against a gap of 2.38 eV without spin–orbit coupling.", "Within 0.3 eV of their top, the valence bands have maxima at Γ (one valley), at Γ (one valley, 0.03 eV lower) and at M (3 valleys, 0.17 eV lower). Valleys with a barrier of under 15 meV between them count as one. Where two bands cross, the interpolation can make the crossing look like a valley.", "The sums count the calculated bands' states within 1.2 eV of the band edges, with BoltzTraP2's limit on the Fermi function's argument (fd._FD_XMAX) set to 60. For the second set, our script finds the mean squared velocity at each energy in bins of 0.005 meV, on up to eight randomly shifted k-meshes.", "BoltzTraP2 interpolated the bands from 524 k-points that symmetry leaves distinct, and misses further points near the edges by about 1 meV. The crystal's lattice planes lie up to 11.3 Å apart, so each k-point near a band edge was put on a line of 12 across the zone, at right angles to those planes. As a check, the sums were repeated with lines of half as many, and with a Fourier series that is smoother from one line to the next, each time with other random shifts. That changes the given tables of Seebeck coefficients and conductivities by 4% or less, with a coefficient's size taken as at least 86 μV/K and at most 500.", "The highest power factor is sought among the dopings of 10¹⁷ to 10²¹ per cm³ that give the coefficient the carriers' own sign, and leave the Fermi level within 0.5 eV of the gap. At 300 and 900 K it is still rising at one of those limits. At 300 K its coefficient is under 100 μV/K in size, so the carriers' own conduction of heat would leave a poor thermoelectric."]}, "run_times": {"this_property": ["r²SCAN single point, 2 runs (6 atoms): 7 s (50 k-points) and 9 s (243 k-points) on 4 vCPUs (AMD EPYC).", "r²SCAN single point with band energies, 2 runs (6 atoms, 50 k-points): 7 s (bands at 20 k-points) and 8 s (bands at 52 k-points) on 4 vCPUs (AMD EPYC).", "r²SCAN+SOC single point with band energies, 3 runs (6 atoms, 50 k-points): from 5 s (bands at 31 k-points) to 25 s (bands at 134 k-points) on 16 vCPUs, summing to 52 s.", "r²SCAN+SOC single point with band energies, 2 runs (6 atoms, 50 k-points, bands at 161 k-points): 2.0 to 3.4 min each on 4 vCPUs (Intel Xeon).", "BoltzTraP2, band interpolation and Boltzmann transport, 3 runs (6 atoms, 9 bands): from 11 s (524 irreducible k-points) to 17 s (389 irreducible k-points) on 4 vCPUs (AMD EPYC), summing to 45 s.", "BoltzTraP2, band interpolation and search for valleys (6 atoms, 9 bands, 208 irreducible k-points): 2 s on 4 vCPUs (AMD EPYC).", "Together these used 41 vCPU-minutes."]}}